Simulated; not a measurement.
{"title": "HCl breaking the Si–N back bond of (*N)₃SiF, on amorphous Si₃N₄ with 4.3 NH₂ and 4.3 NH per nm², at site 1", "sort": "cleavage of a back bond", "process": "chemical etching, by neutral molecules or atoms in a vacuum, with no ions, light or solvent", "equation": "(*N)₃SiF + HCl(g) → (*N)₂SiClF + *NH", "notation": "A star marks an atom that is bound to the rest of the solid, a dot a dangling bond, and (g) one molecule or atom in the gas.", "surface": "amorphous Si₃N₄ with 4.3 NH₂ and 4.3 NH per nm². On the reacting Si atom, F took the place of NH₂. The values are those of this slab's site 1 alone, and a glass's other sites can differ widely, even with the same formula.", "molecules": ["HCl, hydrogen chloride"], "series": [{"series": "A molecule breaks one of a surface atom's bonds (the proton's relay: none; the surface: amorphous Si₃N₄ with 4.3 NH₂ and 4.3 NH per nm²; the site: 1; the bond: to *N (a back bond); the atom's end groups: F; the atom's bonds to the solid: 3)", "what_changes": "the etchant", "here": "HCl"}, {"series": "A molecule breaks one of a surface atom's bonds (the etchant: HCl; the proton's relay: none; the surface: amorphous Si₃N₄ with 4.3 NH₂ and 4.3 NH per nm²; the site: 1; the bond: to *N (a back bond); the atom's bonds to the solid: 3)", "what_changes": "the atom's end groups", "here": "F"}, {"series": "A molecule breaks one of a surface atom's bonds (the etchant: HCl; the proton's relay: none; the atom's end groups: F; the atom's bonds to the solid: 3; the kind of bond: one to the solid)", "what_changes": "the surface and its site, and where an atom has unlike bonds the one that breaks", "here": "amorphous Si₃N₄ with 4.3 NH₂ and 4.3 NH per nm²; site 1; (*N)₃SiF; bond to *N (a back bond)"}, {"series": "A molecule breaks one of a surface atom's bonds (the etchant: HCl; the proton's relay: none; the surface: amorphous Si₃N₄ with 4.3 NH₂ and 4.3 NH per nm²; the site: 1; the atom's end groups at first: F; the kind of bond: one to the solid; the earlier steps' gas: HF)", "what_changes": "the number of earlier steps on that atom", "here": "0, (*N)₃SiF, bond to *N (a back bond)"}], "method": {"slab": "The slab was cut from a glass that learned NEP potentials quenched from the melt, and that r²SCAN+rVV10 relaxed to zero stress. Its lower part is held, and the cut bonds there are capped with H. The learned PET-MAD-S 1.6 annealed both the glass and the slab's top, and r²SCAN+rVV10 then chose among several forms. For this record DFT relaxed all but the 39 held atoms of the slab's 103 (Si₃₁N₄₅H₂₆F), in a periodic cell of 10.73 by 10.87 Å at 87° (1.16 nm²) that is 22.5 Å high. The cell's sides and the held atoms' places were set beforehand, with our DFT code, another plane-wave PAW code.", "dft": "Plane-wave PAW DFT in VASP 6.6.1, with a cutoff of 500 eV, the Γ point alone, Gaussian smearing of 0.01 eV and a dipole correction. Each gas is one molecule in a box, at the same cutoff. The PAW datasets are VASP's Cl_h, F_GW_new, H_GW, N_GW_new and Si, whose projectors are applied in real space on slabs. Structures were converged on r²SCAN+rVV10's own forces, to 0.03 eV/Å unless a doubt says otherwise, by our optimiser, in which a learned potential only chooses the next point. Each energy is then a single point from a fresh start, with its total moment held at a whole number. Where a closed shell on a slab had orbitals that polarise easily, or a narrow gap, a start with opposed moments was tried too, and a triplet if that won, if the gap was narrow or, in r²SCAN+rVV10, if one atom had filled and empty levels close together. A molecule with a small gap was tried at other total moments. Other methods began from r²SCAN+rVV10's moments, and on a slab kept an open shell's total. The lowest state is given, and that search can miss a lower one. The values in HSE06-D3(BJ), rev-vdW-DF2 and RPBE are such single points on r²SCAN+rVV10's structures, and not those methods' own minima or saddles. RPBE has no dispersion term, so can put a state that dispersion binds, as it does a large adsorbed molecule, far too high. Short launches in RPBE start each run, seed its spins, and print the charges of r²SCAN+rVV10's orbitals, which they then hold still. Their energies and forces, of which VASP can warn, aren't used. HSE06's exact exchange is on VASP's coarser grid (PRECFOCK = Fast), which by an estimate puts about 1% of such cases off by 0.02 to 0.05 eV, or over 10% of a small value.", "search": "Paths were searched with the potential PET-MAD (PET-MAD-S 1.6, learned from r²SCAN without spin), with D3(BJ) added. From 3 choices of reacting atoms it relaxed 155 poses with the bonds half made, tried to climb from 9 of them to saddles, and drove the bonds from 42 other starts, and found 21 paths, repeats included. 4 of the lowest paths were then tried in DFT. The record gives one that runs downhill from the gas if there is one, and otherwise the lowest, preferring those without side reactions. Each saddle has a negative curvature in DFT, and was followed down on both sides. A lower path, or another reaction altogether, may exist. Any barrier between the gas and the path's start wasn't searched for in DFT. Beside those counts, a second search from 23 new starts, with another learned potential, offered DFT two further paths. The path that is given came from it. The lowest product was also sought by a second search, from new starts. Adsorbed forms were then sought again, by 230 relaxations on PET-MAD, this time also keeping those in which a proton passes to a base. Some began on the nearby NH₂ groups, which was only tried for hydrogen halides. DFT relaxed 4 of the new forms, which gave the adsorbed complex.", "zero_point_terms": "They are harmonic, from the vibrations of 9 atoms at and around the reacting bonds, with all the others held. DFT's are from central differences of 0.03 Å, which soften the turning of an X–H, so that a free H₂'s or HF's reads up to about 200i cm⁻¹. "}, "known_errors": ["Where 17 saddles from the same search were set against experiments, mostly for small molecules on silicon and metals, r²SCAN+rVV10's energy from the gas was off by 0.38 eV on average (70% of their mean size), and too low in 16. Against seven measured activation energies of eliminations from silanes, halodisilanes and germanes in the gas, r²SCAN+rVV10 with zero-point terms was off by 0.18 eV on average (8%), and missed our mark on the changes between like reactions (0.28 eV off, or about 100% of their mean size). On those molecules ωB97M-V (7%) and CCSD(T) (5%) met our marks. The highest step of one atom's removal didn't predict the measured activation energies of eight whole etches of Si and SiO₂, and missed our mark. Three of those, all by halogens or their atoms, had a stage for which no path to a stable product was found, and the other five were off by 0.8 eV on average (about 80%). These checks, and any counts of repeated searches, are from calculations in our DFT code, another code. The quickest 26 of 28 steps that were searched afresh in both codes had the same sort of outcome, though in one a search found only a part of the path. Their r²SCAN+rVV10 barriers and other energies differed by a mean 0.018 eV (under 2%), and by at most 0.05 eV but for two reaction energies (0.13 and 0.28 eV), whose searches probably found different products. The other 2 weren't compared.", "In a random 44 steps with a whole barrier, a harder search from another seed moved that by a mean 0.04 eV (3%), and lowered no highest saddle by over 0.05 eV, but in two it found only a barrier 0.3 or 0.5 eV (5 or 48%) higher. Of eight with a partial or stray path, it lowered one by 1.05 eV (75% of those barriers' mean). Of 11 with no barrier, it gave a saddle in one. ", "Energies are electronic ones, extrapolated to no smearing, with no zero-point, thermal or entropy terms and no spin–orbit coupling. They hold for this slab and coverage, and the slab's size wasn't varied for this case.", "A lower adsorbed form may still lie nearby. "], "doubts": ["This is one patch of 1.2 nm² of one glass, whose sites differ from each other and from other patches'. Its top has tetrahedra that share an edge, which may be unusually reactive.", "Some of these results are doubtful; see the notes after them."], "reacting_bonds": {"mechanism_searched": "The reacting Si atom gains Cl, and the N atom from which it parts gains H.", "site_and_mechanism": "directly", "bonds_to_form": ["Si71–Cl104", "N66–H105"], "bonds_to_break": ["Cl104–H105", "Si71–N66"]}, "outcome": "Two saddles were found on the path.", "values": [{"quantity": "barrier", "definition": "The energy of saddle 2 less that of the adsorbed complex. It's the path's largest rise from a minimum to a later saddle. The path itself starts 0.74 eV above the latter, and no barrier between those two was calculated.", "eV": {"r²SCAN+rVV10": 1.65, "HSE06-D3(BJ)": 1.69, "rev-vdW-DF2": 1.53, "RPBE": 1.41}, "agreement": "The slab's 3 methods with dispersion span 0.16 eV, or 10% of r²SCAN+rVV10's value.", "zero_point_term_to_add_eV": {"r²SCAN+rVV10": -0.04}}, {"quantity": "saddle's energy from the gas", "definition": "The energy of saddle 2 less that of the reactants apart. It's negative where the saddle lies below the gas's level.", "eV": {"r²SCAN+rVV10": 0.53, "HSE06-D3(BJ)": 0.55, "rev-vdW-DF2": 0.49, "RPBE": 0.97}, "agreement": "The slab's 3 methods with dispersion agree on the sign, and span 0.06 eV, or 11% of r²SCAN+rVV10's value. RPBE, without dispersion, has the same sign as r²SCAN+rVV10.", "zero_point_term_to_add_eV": {"r²SCAN+rVV10": 0.14}}, {"quantity": "reverse barrier", "definition": "The energy of saddle 2 less that of the path's end. It's the largest such rise on the way back from the path's end.", "eV": null, "withheld_because": ["The path's end isn't the equation's product, since Si71–N66 formed again as it relaxed."]}, {"quantity": "adsorption energy", "definition": "The energy of the adsorbed complex less that of the reactants apart. It's negative where the gas binds, and includes a proton's move to a base. Only places near the reacting sites were searched.", "eV": {"r²SCAN+rVV10": -1.13, "HSE06-D3(BJ)": -1.14, "rev-vdW-DF2": -1.04, "RPBE": -0.44}, "agreement": "The slab's 3 methods with dispersion agree on the sign, and span 0.10 eV, or 9% of r²SCAN+rVV10's value. RPBE, without dispersion, has the same sign as r²SCAN+rVV10.", "zero_point_term_to_add_eV": {"r²SCAN+rVV10": 0.18}}, {"quantity": "reaction energy", "definition": "The energy of the path's end less that of the reactants apart. It's negative where the step releases energy. The product is the minimum in which this path ends, and may not be the lowest.", "eV": null, "withheld_because": ["The path's end isn't the equation's product, since Si71–N66 formed again as it relaxed."]}, {"quantity": "reaction energy to the lowest product found", "definition": "The same equation's energy, to the lowest product of a separate search over sites and conformers, which a learned potential proposed and DFT relaxed. No path to that product was calculated. This case's series take this value. Its route or site: directly. In it N58 is bonded to H105, Si61 and Si41; Si71 is bonded to F103, N70, N66 and Cl104; Cl104 is bonded to Si71; H105 is bonded to N58.", "eV": {"r²SCAN+rVV10": -1.42, "HSE06-D3(BJ)": -1.4, "rev-vdW-DF2": -1.26, "RPBE": -0.83}, "agreement": "The slab's 3 methods with dispersion agree on the sign, and span 0.16 eV, or 11% of r²SCAN+rVV10's value. RPBE, without dispersion, has the same sign as r²SCAN+rVV10."}], "rate_constants": {"about": "log₁₀ of rates in s⁻¹ over one saddle at one site, by harmonic transition-state theory. Each takes its method's energies, and r²SCAN+rVV10's quantum vibrations of the atoms that the zero-point terms cover, with those under 50 cm⁻¹ raised to that. The spread is that of the methods with dispersion. It isn't the whole error, since tunnelling, other paths, anharmonic motion and the other atoms' entropy are left out. None is given where a barrier is too low for the theory, or from a molecule that the method binds by under 3kT. They haven't been checked against measurements, and aren't rates of growth or etching.", "tables": [{"of": "From the gas over saddle 2. It's for a free site and an ideal gas at 1 Torr, and holds while adsorbed molecules mostly desorb again. None is given where they would mostly fill the site.", "rates": [{"celsius": 250, "log10_per_second": {"r²SCAN+rVV10": -4.3, "HSE06-D3(BJ)": -4.5, "rev-vdW-DF2": -3.9, "RPBE": -8.6}, "spread_in_decades": 0.6}, {"celsius": 600, "log10_per_second": {"r²SCAN+rVV10": -1.7, "HSE06-D3(BJ)": -1.9, "rev-vdW-DF2": -1.5, "RPBE": -4.3}, "spread_in_decades": 0.4}]}, {"of": "From the adsorbed complex over saddle 2. ", "rates": [{"celsius": 25, "log10_per_second": {"r²SCAN+rVV10": -15.0, "HSE06-D3(BJ)": -15.7, "rev-vdW-DF2": -12.9, "RPBE": -10.9}, "spread_in_decades": 2.8}, {"celsius": 250, "log10_per_second": {"r²SCAN+rVV10": -3.2, "HSE06-D3(BJ)": -3.6, "rev-vdW-DF2": -2.0, "RPBE": -0.9}, "spread_in_decades": 1.6}, {"celsius": 600, "log10_per_second": {"r²SCAN+rVV10": 3.1, "HSE06-D3(BJ)": 2.9, "rev-vdW-DF2": 3.8, "RPBE": 4.5}, "spread_in_decades": 0.9}]}]}, "notes": ["In the adsorbed complex a proton is already shared or has passed to a base, and no other bond has changed. That is the lowest state found before the highest saddle."], "states": {"about": "All of these are r²SCAN+rVV10's, unless a key names another method. An atom's number is its place in the cell, and a bonded neighbour is any atom within about 1.3 times the sum of the covalent radii, which at a saddle can be a mere contact. Energies count from the surface before the step, with any arriving gas far away. An imaginary wavenumber is from DFT's curvature along a direction that the optimiser's model gave, so its size is roughly a lower limit. Stiff vibrations are the harmonic ones above 1300 cm⁻¹, of the atoms around the reacting bonds alone. A slab's gap and edges are those of the whole thin slab at its k-points, surface states and underside included, so they aren't the material's own. Where a molecule has no bound empty level, its LUMO is a state of its box. The dipole is the whole cell's, and is positive where its positive end is on top. Bader's charges are from VASP's smooth valence density, in basins that critic2 found, and in tests lay up to 0.23 e from those of our DFT code (about 6% of Si's, and 10% of H's). ", "in_order": [{"state": "the surface before the step", "is": "a minimum", "lengths_Å": {"Si71–N66": 1.73}, "bonded_neighbours_Å": {"N66": "Si71 1.73, Si51 1.75, Si63 1.75", "Si71": "F103 1.60, N66 1.73, N70 1.76, N58 1.78"}, "bader_charges_e": {"N66": -2.32, "Si71": 3.12}, "gap_eV": {"r²SCAN+rVV10": 3.88, "HSE06-D3(BJ)": 4.57}, "band_edges_from_the_vacuum_eV": {"r²SCAN+rVV10": {"highest_filled": -4.91, "lowest_empty": -1.03}, "HSE06-D3(BJ)": {"highest_filled": -5.57, "lowest_empty": -1.0}}, "dipole_e_Å": 0.23}, {"state": "the arriving gas", "is": "a molecule of HCl", "lengths_Å": {"Cl104–H105": 1.28}, "stiff_vibrations_per_cm": [2979], "bonded_neighbours_Å": {"Cl104": "H105 1.28", "H105": "Cl104 1.28"}, "bader_charges_e": {"Cl104": -0.3, "H105": 0.3}, "homo_lumo_gap_eV": {"r²SCAN+rVV10": 7.79, "HSE06-D3(BJ)": 8.3}}, {"state": "the adsorbed complex", "is": "a minimum off the path, the lowest that was found before the step's heavy atoms react, which may lie at another site", "energy_eV": -1.13, "lengths_Å": {"Cl104–H105": 3.45, "H105–N97": 1.02, "Cl104–H98": 1.91}, "stiff_vibrations_per_cm": [3308], "bonded_neighbours_Å": {"N97": "H99 1.02, H105 1.02, H98 1.09, Si63 1.86", "H98": "N97 1.09", "Cl104": "none", "H105": "N97 1.02"}, "bader_charges_e": {"N97": -1.53, "H98": 0.55, "Cl104": -0.78, "H105": 0.49, "sum over the atoms from the gas": -0.3}, "gap_eV": {"r²SCAN+rVV10": 3.94, "HSE06-D3(BJ)": 4.78}, "dipole_e_Å": -0.21, "other_bonds_since_the_reactants": "N97–H105 formed"}, {"state": "the path's start", "is": "a minimum", "energy_eV": -0.38, "lengths_Å": {"Si71–Cl104": 3.69, "N66–H105": 1.86, "Cl104–H105": 1.34, "Si71–N66": 1.76}}, {"state": "saddle 1", "is": "a saddle", "energy_eV": -0.34, "lengths_Å": {"Si71–Cl104": 3.58, "N66–H105": 1.4, "Cl104–H105": 1.52, "Si71–N66": 1.79}, "angles_deg": {"H105–Cl104–Si71": 31, "N66–Si71–Cl104": 54, "Cl104–H105–N66": 177, "Si71–N66–H105": 98}, "imaginary_wavenumber_per_cm": 494, "bonded_neighbours_Å": {"N66": "Si71 1.79, Si63 1.81, Si51 1.81", "Si71": "F103 1.59, N70 1.75, N58 1.76, N66 1.79", "Cl104": "H105 1.52", "H105": "Cl104 1.52"}, "bader_charges_e": {"N66": -2.18, "Si71": 3.11, "Cl104": -0.6, "H105": 0.43, "sum over the atoms from the gas": -0.17}, "gap_eV": {"r²SCAN+rVV10": 4.03, "HSE06-D3(BJ)": 4.88}, "dipole_e_Å": -0.28}, {"state": "intermediate 1", "is": "a minimum", "energy_eV": -0.38, "lengths_Å": {"Si71–Cl104": 3.7, "N66–H105": 1.14, "Cl104–H105": 1.82, "Si71–N66": 1.82}}, {"state": "saddle 2", "is": "a saddle", "energy_eV": 0.53, "lengths_Å": {"Si71–Cl104": 2.45, "N66–H105": 1.04, "Cl104–H105": 2.04, "Si71–N66": 1.97}, "angles_deg": {"H105–Cl104–Si71": 61, "N66–Si71–Cl104": 77, "Cl104–H105–N66": 127, "Si71–N66–H105": 94}, "stiff_vibrations_per_cm": [3072], "bonded_neighbours_Å": {"N66": "H105 1.04, Si63 1.83, Si51 1.85, Si71 1.97", "Si71": "F103 1.61, N70 1.76, N58 1.87, N66 1.97, Cl104 2.45", "Cl104": "Si71 2.45", "H105": "N66 1.04"}, "bader_charges_e": {"N66": -2.05, "Si71": 3.04, "Cl104": -0.74, "H105": 0.48, "sum over the atoms from the gas": -0.26}, "gap_eV": {"r²SCAN+rVV10": 3.97, "HSE06-D3(BJ)": 4.81}, "dipole_e_Å": -0.23}, {"state": "the path's end", "is": "a minimum", "lengths_Å": {"Si71–Cl104": 2.18, "N66–H105": 1.03, "Cl104–H105": 2.31, "Si71–N66": 2.2}, "stiff_vibrations_per_cm": [3342], "bonded_neighbours_Å": {"N66": "H105 1.03, Si51 1.80, Si63 1.82, Si71 2.20", "Si71": "F103 1.63, N70 1.79, N58 1.82, N66 2.20, Cl104 2.18", "Cl104": "Si71 2.18", "H105": "N66 1.03"}, "bader_charges_e": {"N66": -1.98, "Si71": 3.03, "Cl104": -0.76, "H105": 0.46, "sum over the atoms from the gas": -0.3}, "gap_eV": {"r²SCAN+rVV10": 3.91, "HSE06-D3(BJ)": 4.7}, "dipole_e_Å": 0.02}]}, "structures": {"about": "Positions in Å of the reacting groups and the atoms that hold them, with the vacuum along +z. The minima and saddles are r²SCAN+rVV10's. The slab is periodic in its plane, so two bonded atoms may be printed a cell apart.", "the path's start": "Si51 3.67 2.46 11.64; N58 -0.21 1.36 12.23; Si63 1.43 4.28 12.40; N66 2.25 2.73 12.67; N70 2.34 -0.02 13.31; Si71 1.26 1.37 13.20; F103 0.78 1.69 14.68; Cl104 3.52 3.04 15.59; H105 3.04 2.90 14.35", "saddle 1": "Si51 3.69 2.45 11.63; N58 -0.19 1.36 12.22; Si63 1.42 4.31 12.41; N66 2.27 2.74 12.72; N70 2.34 -0.02 13.30; Si71 1.26 1.35 13.22; F103 0.77 1.68 14.69; Cl104 3.53 3.15 15.32; H105 2.91 2.95 13.95", "saddle 2": "Si51 3.69 2.42 11.58; N58 -0.15 1.40 12.22; Si63 1.41 4.33 12.37; N66 2.24 2.73 12.68; N70 2.36 -0.08 13.35; Si71 1.22 1.26 13.49; F103 0.17 0.87 14.65; Cl104 2.38 2.22 15.42; H105 2.76 2.96 13.56", "the path's end": "Si51 3.68 2.43 11.59; N58 -0.21 1.42 12.22; Si63 1.46 4.32 12.37; N66 2.26 2.72 12.66; N70 2.33 -0.09 13.40; Si71 1.01 1.12 13.53; F103 -0.05 0.30 14.44; Cl104 1.37 2.31 15.32; H105 2.73 2.93 13.55"}, "notes_on_the_results": {"doubts": ["The path's start lies 0.74 eV above the adsorbed complex. No path up to it was converged, so a higher saddle may lie there.", "Another proposed path, which might be lower, came to nothing in DFT. It reacted in another way first."]}, "run_times": ["r²SCAN+rVV10 relaxation in VASP, with the learned potential PET-MAD choosing the steps (103 atoms): 862 s on 16 vCPUs (AMD EPYC).", "r²SCAN+rVV10 single point in VASP, after a rough start in RPBE, 17 runs (103 to 105 atoms): 160 to 567 s each on 32 vCPUs (AMD EPYC, Intel Xeon).", "search for the lowest product with the learned potential PET-MAD and D3(BJ) (105 atoms): 503 s on 16 vCPUs (Intel Xeon).", "search for the step's paths with the learned potential PET-MAD and D3(BJ) (105 atoms): 8,618 s on 16 vCPUs (AMD EPYC).", "starts for a second search with the learned potential PET-MAD and D3(BJ) (105 atoms): 273 s on 8 vCPUs (Intel Xeon).", "searches for saddles and their ends with a learned potential, and not DFT (105 atoms): 66 s on one shared H100.", "single points on a second search's paths with the learned potential PET-MAD and D3(BJ) (105 atoms): 233 s on 4 vCPUs (AMD EPYC).", "r²SCAN+rVV10 relaxation in VASP, with the learned potential PET-MAD choosing the steps, 15 runs (103 to 105 atoms): 146 to 840 s each on 32 vCPUs (AMD EPYC, Intel Xeon).", "r²SCAN+rVV10 relaxation of a molecule in VASP, with the learned potential PET-MAD choosing the steps (2 atoms): 57 s on 8 vCPUs (AMD EPYC).", "r²SCAN+rVV10 single point of a molecule in VASP, after a rough start in RPBE (2 atoms): 91 s on 8 vCPUs (AMD EPYC).", "r²SCAN+rVV10 search for saddles and their ends in VASP, with the learned potential PET-MAD choosing the steps (105 atoms): 8,024 s on 32 vCPUs (AMD EPYC).", "first guesses at the step's saddles with the learned potential PET-MAD and D3(BJ) (105 atoms): 364 s on 16 vCPUs (AMD EPYC).", "relaxations with a learned potential, and not DFT (105 atoms): 44 s on one shared H100.", "checks of the proposed structures with the learned potential PET-MAD and D3(BJ) (105 atoms): 36 s on 8 vCPUs (AMD EPYC).", "rev-vdW-DF2 single point in VASP, after a rough start in RPBE, 7 runs (103 to 105 atoms): 117 to 156 s each on 16 vCPUs (AMD EPYC, Intel Xeon).", "RPBE single point in VASP, after a rough start in RPBE, 7 runs (103 to 105 atoms): 74 to 132 s each on 16 vCPUs (AMD EPYC, Intel Xeon).", "HSE06-D3(BJ) single point in VASP, after a rough start in RPBE, 7 runs (103 to 105 atoms): 138 to 226 s each on 32 vCPUs (AMD EPYC, Intel Xeon).", "rev-vdW-DF2 single point of a molecule in VASP, after a rough start in RPBE (2 atoms): 48 s on 8 vCPUs (AMD EPYC).", "RPBE single point of a molecule in VASP, after a rough start in RPBE (2 atoms): 26 s on 8 vCPUs (AMD EPYC).", "HSE06-D3(BJ) single point of a molecule in VASP, after a rough start in RPBE (2 atoms): 37 s on 8 vCPUs (AMD EPYC).", "r²SCAN+rVV10 force constants by finite differences in VASP, 6 runs (103 to 105 atoms): 1,709 to 3,478 s each on 32 vCPUs (AMD EPYC, Intel Xeon).", "r²SCAN+rVV10 force constants by finite differences in VASP (2 atoms): 359 s on 8 vCPUs (AMD EPYC).", "search for adsorbed complexes with the learned potential PET-MAD and D3(BJ), 2 runs (105 atoms): 652 to 728 s each on 16 vCPUs (AMD EPYC)."]}